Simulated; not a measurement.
{"material": "amorphous SiO₂/largely crystalline HfO₂ with an oxide layer of B", "family": "dipole layers between amorphous silica and largely crystalline hafnia", "design": {"dopant": "B", "codopant": null, "share": 50}, "added_cations_1e14_per_cm2": {"B": 7.26}, "method": "Learned potentials made this structure. NEP89 quenched the two films, and PET-MAD relaxed them, and then, with every mass set to 25 u, melted the middle of the stack at 5000 K, held it at 3200 K for 4.5 ps, cooled it to 1400 K in 9 ps and then to 100 K, and relaxed it. r²SCAN at 500 eV (PAW, Γ point, dipole correction) then relaxed it for up to 12 steps, towards 0.12 eV/Å. Atoms tagged 0 stayed where the potentials put them, and those tagged 2 moved as one body. A threshold shift is the vacuum step of a blank, which is the same stack with a layer of HfO₂, less this stack's.", "check_against_measurements": "This method missed its check: for six elements, differences between mean shifts were 0.32 V off, where 0.25 was allowed and predicting no change gives 0.44. That supports a large change's direction, and not its size. The other quantities are unchecked. No measured shift was compared for B.", "limits": "There is no silicon channel, gate metal or fixed charge, and the layer was put at the interface by hand. The potentials have no explicit long-range electrostatics. PET-MAD's energies favour large dipoles more than r²SCAN's do, so it probably exaggerates differences between layers. The slab's free faces can set its gap.", "note": "This is one small glass. Its step scatters by about 0.8 V from glass to glass, so only the mean of many is a prediction. A state's shares are as the DFT code divides it among the atoms, and another division would give other shares.", "caution": "Some of these results are doubtful; see the notes after them.", "zero_of_the_shifts": "The blank only adds HfO₂ to HfO₂, which should shift nothing, yet its vacuum step lies 0.26 ± 0.05 V from that of the stack with no layer, for an unknown cause. So the zero of these shifts is unsure by about that much, and those from the blank were mostly more negative than the measured ones. This layer's mean shift is negative from the blank and positive from the stack with no layer, so the calculation doesn't show which way it moves a threshold.", "threshold_shift_of_all_cells_V": {"mean": -0.07, "standard_error": 0.08, "cells": 127, "mean_from_the_stack_with_no_layer": 0.189}, "r2SCAN": {"vacuum_step_hafnia_less_silica_eV": -1.728, "slab_gap_eV": 4.255, "highest_filled_state_shares": {"O": 0.95, "Si": 0.02, "Hf": 0.02, "B": 0.01}, "lowest_empty_state_shares": {"O": 0.4, "Si": 0.0, "Hf": 0.6, "B": 0.0}, "threshold_shift_V": 0.11, "largest_force_left_eV_per_angstrom": 0.098, "dopants": {"B": {"effective_coordination_number": 2.95, "oxygen_bond_angstrom": 1.37, "share_of_its_oxygens_on_Si": 0.33, "share_of_its_oxygens_on_Hf": 0.57}}, "Si_O_Si_bridges": 43, "oxygens_on_one_Si": 10, "O_O_bonds": 0}, "structure_from_the_learned_potentials": {"cell_angstrom": [10.5, 10.5, 29.0], "elements": "O O O O O O Si Si O Si Si O Si Si O O O Si O O O O O Si O Si O O O O O O Si O O Si Si Si O Si O O O O Si O O O Si O O Si Si Si O Si O O O Si O Si O O O Si O O O Si O O O Hf O Hf O O Hf O O O O O Hf Hf O O O O O O Hf O Hf O O O O Hf O O O O O O Hf Hf Hf Hf O O Hf O O O Hf Hf O O O Hf O O O Hf Hf Hf O Hf O O O Hf Hf O O Hf O O O O O Hf O O B O O O O O B O B O O B O B O B B B", "tags": "01001011010111000000111110000110010111011001010100001110001000111111111121122112221212221211211211112221111212112222212221212222212112111211211111111111111111111111", "positions_angstrom": [[6.141, 8.973, 7.564], [9.849, 4.737, 12.445], [9.391, 1.949, 9.323], [10.166, 5.298, 6.517], [0.921, 7.802, 10.16], [6.963, 2.756, 8.676], [8.344, 3.206, 9.477], [0.637, 9.226, 14.187], [1.742, 6.793, 5.745], [4.428, 8.669, 10.708], [8.683, 5.002, 7.124], [8.917, 0.334, 11.383], [8.682, 3.635, 12.583], [3.361, 10.481, 15.079], [5.403, 3.307, 6.718], [3.148, 7.397, 7.922], [1.824, 9.548, 8.247], [3.17, 6.574, 6.518], [3.683, 3.306, 8.696], [4.172, 9.455, 9.313], [4.235, 10.372, 13.744], [9.273, 2.24, 13.135], [5.464, 9.378, 11.718], [3.199, 3.489, 10.211], [5.068, 7.279, 10.245], [0.199, 6.823, 6.268], [8.494, 9.266, 6.84], [4.538, 7.1, 5.789], [6.724, 8.22, 5.268], [1.846, 10.183, 14.705], [1.557, 3.45, 10.369], [7.877, 6.436, 6.902], [0.592, 8.653, 8.834], [3.968, 4.824, 10.75], [10.077, 9.801, 9.317], [9.037, 0.41, 9.782], [1.618, 7.615, 11.607], [7.091, 0.157, 15.417], [7.638, 0.006, 9.078], [5.491, 9.412, 13.341], [5.828, 1.069, 15.893], [3.407, 5.007, 6.769], [8.854, 4.558, 8.697], [1.606, 6.03, 11.91], [5.357, 8.448, 6.207], [7.562, 4.114, 13.652], [4.016, 9.436, 6.549], [1.612, 3.514, 12.965], [8.147, 7.855, 6.058], [7.968, 3.675, 6.438], [6.979, 1.038, 6.73], [7.304, 10.127, 7.551], [1.761, 2.492, 11.727], [5.177, 5.711, 10.162], [5.749, 5.136, 14.765], [4.506, 4.257, 7.685], [0.11, 7.644, 7.67], [5.345, 5.358, 8.598], [6.826, 10.179, 13.895], [3.329, 9.028, 7.997], [9.567, 7.525, 5.29], [6.842, 2.643, 7.066], [8.107, 3.398, 11.068], [9.976, 10.271, 13.752], [3.08, 8.298, 11.503], [9.869, 0.858, 12.574], [3.355, 2.256, 11.313], [1.213, 7.607, 17.889], [6.518, 5.443, 11.069], [0.884, 4.98, 12.924], [0.935, 8.376, 12.85], [0.858, 1.178, 11.926], [10.29, 3.663, 23.73], [5.01, 6.763, 15.601], [10.26, 7.89, 19.894], [10.288, 10.354, 22.204], [5.039, 9.235, 21.917], [6.749, 5.347, 20.058], [5.194, 6.733, 19.518], [5.038, 6.513, 21.718], [5.039, 3.984, 21.908], [6.786, 3.664, 23.727], [1.604, 4.937, 17.916], [8.538, 9.239, 21.912], [3.536, 4.075, 18.286], [6.788, 5.102, 22.198], [10.291, 6.47, 23.67], [10.286, 1.22, 23.681], [8.419, 3.275, 19.197], [1.538, 9.234, 21.913], [10.189, 0.057, 20.047], [3.269, 5.403, 19.929], [1.538, 7.761, 23.302], [7.236, 9.291, 16.306], [1.132, 6.507, 16.064], [8.539, 3.988, 21.916], [5.143, 7.824, 17.446], [3.461, 8.082, 19.602], [8.704, 8.175, 17.835], [5.141, 1.354, 19.512], [5.046, 1.262, 21.72], [8.538, 6.516, 21.715], [3.285, 8.91, 23.732], [6.796, 0.253, 20.157], [7.817, 7.172, 12.384], [3.512, 1.443, 15.787], [6.678, 3.906, 18.244], [1.538, 2.514, 23.306], [8.418, 6.87, 19.638], [5.038, 7.763, 23.304], [5.176, 3.342, 19.497], [9.228, 0.493, 17.746], [10.291, 5.1, 22.198], [3.289, 6.467, 23.674], [1.543, 6.511, 21.716], [10.287, 8.911, 23.729], [3.288, 10.348, 22.203], [10.441, 9.216, 18.355], [6.788, 6.47, 23.673], [6.789, 8.912, 23.73], [8.54, 1.268, 21.721], [1.537, 1.178, 19.553], [1.54, 3.981, 21.912], [6.752, 7.889, 19.723], [3.29, 3.661, 23.729], [3.289, 5.1, 22.199], [8.538, 7.766, 23.3], [5.04, 2.516, 23.303], [3.291, 1.219, 23.673], [8.439, 1.294, 19.514], [1.534, 1.261, 21.723], [3.155, 2.189, 18.875], [9.804, 5.586, 16.53], [6.789, 10.354, 22.205], [10.052, 4.077, 18.146], [1.526, 10.351, 18.12], [3.355, 10.458, 20.151], [8.539, 2.516, 23.307], [8.172, 5.496, 18.075], [9.73, 2.629, 16.784], [6.793, 1.221, 23.681], [0.376, 2.655, 19.264], [8.395, 1.082, 15.592], [1.428, 6.509, 19.543], [7.646, 6.928, 16.147], [4.856, 3.073, 16.858], [8.362, 5.707, 16.617], [4.514, 9.913, 18.34], [7.599, 4.522, 16.075], [10.29, 5.348, 19.919], [6.726, 1.794, 18.299], [5.294, 7.979, 14.075], [9.151, 1.421, 16.675], [3.948, 9.316, 16.095], [6.972, 4.581, 14.794], [5.128, 5.389, 17.918], [0.304, 8.259, 15.437], [7.873, 8.156, 16.735], [3.138, 6.411, 15.851], [3.692, 9.38, 19.362], [0.955, 5.56, 14.389], [4.759, 1.895, 16.167], [7.176, 6.347, 11.758], [4.58, 9.029, 17.247]]}, "structure_after_r2SCAN": {"cell_angstrom": [10.5, 10.5, 29.0], "elements": "O O O O O O Si Si O Si Si O Si Si O O O Si O O O O O Si O Si O O O O O O Si O O Si Si Si O Si O O O O Si O O O Si O O Si Si Si O Si O O O Si O Si O O O Si O O O Si O O O Hf O Hf O O Hf O O O O O Hf Hf O O O O O O Hf O Hf O O O O Hf O O O O O O Hf Hf Hf Hf O O Hf O O O Hf Hf O O O Hf O O O Hf Hf Hf O Hf O O O Hf Hf O O Hf O O O O O Hf O O B O O O O O B O B O O B O B O B B B", "tags": "01001011010111000000111110000110010111011001010100001110001000111111111121122112221212221211211211112221111212112222212221212222212112111211211111111111111111111111", "positions_angstrom": [[6.141, 8.973, 7.564], [9.832, 4.837, 12.403], [9.391, 1.949, 9.323], [10.166, 5.298, 6.517], [0.937, 7.797, 10.152], [6.963, 2.756, 8.676], [8.343, 3.208, 9.466], [0.559, 9.401, 14.1], [1.742, 6.793, 5.745], [4.392, 8.702, 10.722], [8.683, 5.002, 7.124], [8.867, 0.393, 11.37], [8.637, 3.762, 12.547], [3.262, 10.738, 14.934], [5.403, 3.307, 6.718], [3.148, 7.397, 7.922], [1.824, 9.548, 8.247], [3.17, 6.574, 6.518], [3.683, 3.306, 8.696], [4.172, 9.455, 9.313], [4.161, 10.597, 13.618], [9.197, 2.367, 13.119], [5.442, 9.464, 11.672], [3.24, 3.496, 10.226], [4.954, 7.266, 10.31], [0.199, 6.823, 6.268], [8.494, 9.266, 6.84], [4.538, 7.1, 5.789], [6.724, 8.22, 5.268], [1.76, 10.395, 14.554], [1.597, 3.569, 10.38], [7.877, 6.436, 6.902], [0.592, 8.653, 8.834], [4.101, 4.759, 10.801], [10.077, 9.801, 9.317], [9.034, 0.412, 9.773], [1.595, 7.699, 11.621], [6.958, 0.452, 15.317], [7.638, 0.006, 9.078], [5.424, 9.623, 13.281], [5.699, 1.373, 15.766], [3.407, 5.007, 6.769], [8.854, 4.558, 8.697], [1.629, 6.129, 11.992], [5.357, 8.448, 6.207], [7.519, 4.297, 13.591], [4.016, 9.436, 6.549], [1.58, 3.595, 12.974], [8.147, 7.855, 6.058], [7.968, 3.675, 6.438], [6.979, 1.038, 6.73], [7.304, 10.127, 7.551], [1.731, 2.584, 11.723], [5.224, 5.722, 10.164], [5.664, 5.372, 14.609], [4.506, 4.257, 7.685], [0.11, 7.644, 7.67], [5.345, 5.358, 8.598], [6.74, 10.44, 13.802], [3.329, 9.028, 7.997], [9.567, 7.525, 5.29], [6.842, 2.643, 7.066], [8.083, 3.453, 11.042], [9.86, 10.416, 13.735], [3.043, 8.413, 11.554], [9.785, 0.992, 12.545], [3.309, 2.259, 11.328], [1.09, 7.916, 17.796], [6.655, 5.59, 10.959], [0.854, 5.06, 12.944], [0.834, 8.516, 12.783], [0.771, 1.306, 11.897], [10.133, 4.02, 23.61], [4.947, 6.961, 15.554], [10.122, 8.225, 19.791], [10.132, 10.71, 22.085], [4.882, 9.592, 21.798], [6.59, 5.678, 19.942], [5.057, 7.066, 19.391], [4.881, 6.87, 21.599], [4.882, 4.34, 21.789], [6.63, 4.02, 23.608], [1.446, 5.255, 17.799], [8.382, 9.595, 21.792], [3.395, 4.396, 18.137], [6.632, 5.458, 22.079], [10.134, 6.826, 23.55], [10.13, 1.576, 23.562], [8.276, 3.59, 19.1], [1.381, 9.59, 21.793], [10.043, 0.392, 19.932], [3.135, 5.73, 19.792], [1.381, 8.118, 23.182], [7.072, 9.603, 16.237], [1.046, 6.717, 16.006], [8.383, 4.345, 21.796], [5.006, 8.129, 17.366], [3.313, 8.421, 19.509], [8.57, 8.477, 17.713], [4.988, 1.686, 19.378], [4.889, 1.619, 21.601], [8.382, 6.872, 21.596], [3.129, 9.266, 23.612], [6.643, 0.593, 20.04], [7.839, 7.374, 12.304], [3.384, 1.724, 15.602], [6.539, 4.218, 18.122], [1.382, 2.871, 23.187], [8.286, 7.195, 19.523], [4.881, 8.119, 23.185], [5.019, 3.67, 19.359], [9.089, 0.802, 17.634], [10.134, 5.456, 22.079], [3.132, 6.823, 23.554], [1.386, 6.867, 21.596], [10.13, 9.267, 23.609], [3.132, 10.704, 22.084], [10.312, 9.523, 18.236], [6.631, 6.826, 23.553], [6.632, 9.268, 23.611], [8.383, 1.625, 21.601], [1.386, 1.508, 19.431], [1.384, 4.338, 21.792], [6.617, 8.212, 19.617], [3.133, 4.017, 23.609], [3.133, 5.456, 22.079], [8.381, 8.122, 23.181], [4.883, 2.872, 23.183], [3.134, 1.575, 23.554], [8.292, 1.613, 19.395], [1.378, 1.618, 21.604], [2.996, 2.53, 18.75], [9.646, 5.922, 16.44], [6.632, 10.71, 22.086], [9.889, 4.393, 18.032], [1.389, 10.662, 18.018], [3.204, 10.799, 20.031], [8.382, 2.872, 23.188], [8.019, 5.811, 17.976], [9.584, 2.94, 16.674], [6.636, 1.578, 23.561], [0.247, 2.993, 19.139], [8.262, 1.373, 15.484], [1.287, 6.83, 19.433], [7.454, 7.226, 16.064], [4.694, 3.361, 16.724], [8.213, 6.015, 16.523], [4.374, 10.229, 18.231], [7.467, 4.808, 15.994], [10.126, 5.684, 19.808], [6.584, 2.118, 18.177], [5.232, 8.228, 14.079], [9.012, 1.728, 16.561], [3.819, 9.618, 16.0], [6.882, 4.813, 14.683], [5.012, 5.701, 17.763], [0.243, 8.457, 15.361], [7.709, 8.462, 16.638], [3.062, 6.63, 15.806], [3.545, 9.714, 19.248], [0.879, 5.62, 14.423], [4.615, 2.189, 16.015], [7.255, 6.534, 11.645], [4.447, 9.332, 17.146]]}, "notes_on_the_results": {"known_limit": "The melt's height was fixed by an assumed volume for each oxide, mostly near its crystal's, so the added thickness largely repeats that input, and says little about which volumes suit a glass. Also, the blank's own HfO₂ opens about two Si–O–Si bridges a cell, and leaves about four more oxygens on one Si, so a gain in bridges against the blank needn't mean that a layer makes any. "}, "run_times": ["melt and quench of 2 cells with the learned potential PET-MAD, 64 runs (164 atoms): 2,351 to 4,803 s each on 4 vCPUs (AMD EPYC, Intel Xeon).", "r²SCAN relaxation, 128 runs (164 atoms): 96 to 655 s each on 16 vCPUs (AMD EPYC, Intel Xeon).", "HSE06 single point, 4 runs (164 atoms): 414 to 902 s each on 16 vCPUs (AMD EPYC, Intel Xeon)."]}